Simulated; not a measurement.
{"formula": "CaFeGe2", "space_group": "P2_1/m", "property": "magnetic ground state among collinear orders", "method": {"name": "r²SCAN", "program": "dft", "known_error": "On metals of V to Ni other than oxides and halides in our tests, it told rightly whether a magnet has a net moment or is an antiferromagnet in 82 of 96, made strong magnets' net moments 14% too large on average, and gave moments to 13 of 22 that have no magnetic order. Its competing phases and elements may have used any of our builds. Put on one zero, their energies agreed within 0.13 meV per atom in nine of ten, but about one magnetic run in fifty ended in another state."}, "notes": ["The moments are spins alone, and a site's is that within a sphere whose radius is about 0.4 of its atom's shortest bond.", "r²SCAN puts the magnetic metals Cr, Fe and Co too low in energy beside many of their compounds, so one that has been made can seem unstable, most of all where that element is among its competing phases.", "Plain r²SCAN's moments in the antiferromagnetic metals that we tested were about right where the measured ones are large, but 1 to 2 μB too high where those are about 2 μB or less. Plain r²SCAN also gives moments, small or large, to many metals that have no magnetic order."], "caution": "Some of these results are doubtful; see the notes after them.", "values": {"magnetic_order": "antiferromagnetic", "kind_of_order_is_decided_in_this_method": true, "net_moment_μB_per_formula_unit": 0.0, "site_moments_μB": {"Fe": [2.36, -2.36]}, "list_of_orders": [{"order": "the ground state's order (spins opposed in all of the Fe–Fe pairs at 3.27 Å, all at 4.25 Å and none at 6.67 Å)", "energy_meV_per_magnetic_atom": -58}, {"order": "spins opposed in all of the Fe–Fe pairs at 3.27 Å, none at 4.25 Å and all at 6.67 Å", "energy_meV_per_magnetic_atom": -56}, {"order": "spins opposed in none of the Fe–Fe pairs at 3.27 Å, all at 4.25 Å and all at 6.67 Å", "energy_meV_per_magnetic_atom": -51}, {"order": "spins opposed in all of the Fe–Fe pairs at 3.27 Å, all at 4.25 Å and all at 6.67 Å", "energy_meV_per_magnetic_atom": -46}, {"order": "parallel spins", "energy_meV_per_magnetic_atom": 0}]}, "structure": {"cell": {"a": 4.575, "b": 3.991, "c": 8.513, "beta": 100.76}, "sites": [["Ca", "2e", 0.0721, 0.25, 0.1969], ["Fe", "2e", 0.3808, 0.25, 0.6187], ["Ge", "2e", 0.4718, 0.25, 0.9082], ["Ge", "2e", 0.8306, 0.25, 0.5247]], "relaxed_in": "r²SCAN", "starting_structure": "a calculated one from the Alexandria database"}, "ground_state": {"method": "r²SCAN", "program": "dft", "energy_above_hull_meV_per_atom": 100}, "notes_on_the_results": {"notes": ["By their coarse meshes of k-points, the list's energies can be several meV off.", "Spins are opposed in all of the Fe–Fe pairs at 3.17 Å and in none at 3.99 Å. The spins form (001) layers 2.0 to 6.4 Å apart, two up and two down.", "This is the lowest state found from 16 collinear starts. The list's distances and energies, per Fe, are from rougher runs with fewer k-points, on the structure relaxed from parallel spins. With the two compared states relaxed and with the full k-points, this state lies 71 meV per Fe below parallel spins. The list leaves out further states, from −40 up.", "By our own fit to the orders' energies, the couplings compete. So a non-collinear order, which this search leaves out, may be lower."]}}